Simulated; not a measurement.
{"formula": "GdRhSi", "space_group": "Pnma", "property": "surface energy and work function", "of": {"face": "(0 0 1)", "termination": "half a plane of Si, with half a plane of Rh at 0.24 Å, half a plane of Rh at 1.27 Å, half a plane of Si at 1.52 Å and Gd at 2.10 Å beneath it as cut"}, "method": {"name": "r²SCAN on a slab", "program": "dft", "known_error": "In our r²SCAN tests on four faces of Fe and Ni, work functions were 0.25 to 1.0 eV too low, and Fe's mean surface energy matched measurement; other magnets' are untested."}, "notes": ["The slab was started in the crystal's magnetic order, and no other was tried at the face.", "The surface stress is rough: in our test on one face of a metal, it went from 0.8 to 1.9 N/m with the mesh and the thickness.", "The moments are sizes, for each element's outermost atoms, however deep those lie. Each is within a sphere whose radius is about 0.4 of its atom's shortest bond, so a change in that bond at the face changes the value by that alone.", "The cut isn't flat, but goes round some atoms.", "The cut breaks 19.9 Gd–Rh (2.96 to 3.41 Å), 19.9 Gd–Si (3.00 to 3.34 Å), 6.6 Gd–Gd (3.43 Å) and 6.6 Rh–Si (2.58 to 2.59 Å) bonds per nm², for the two new faces together.", "The slab is bare and stoichiometric. A learned potential (PET-OMat, with Tb for Gd) chose its cut and starting positions, from which r²SCAN relaxed it. A reconstruction may have been missed, and no other thickness was tried.", "The remaining notes are on the crystal's structure and ground state.", "r²SCAN can choose the wrong magnetic order in a metal."], "caution": "The crystal's structure or ground state is in some doubt; see the notes after the results.", "values": {"surface_energy_J_per_m2": 1.61, "work_function_eV": 3.93, "tensile_surface_stress_averaged_over_directions_N_per_m": 1.0, "outer_atoms_move_out_from_slab_middle_A": {"Si": -0.32}, "moment_within_spheres_of_topmost_atoms_μB": {"Gd": 7.1}, "their_moment_within_spheres_in_the_crystal_μB": {"Gd": 7.1}}, "structure": {"cell": {"a": 7.032, "b": 4.288, "c": 7.253}, "sites": [["Gd", "4c", 0.0066, 0.25, 0.1841], ["Rh", "4c", 0.3519, 0.25, 0.9293], ["Si", "4c", 0.1988, 0.25, 0.6048]], "relaxed_in": "r²SCAN", "starting_structure": "a calculated one from the Open Quantum Materials Database", "slab": {"atoms": 48, "thickness_A": 14.5, "surface_cell": {"a": 4.29, "b": 14.06, "gamma": 90.0}}}, "ground_state": {"method": "r²SCAN", "program": "dft", "energy_above_hull_meV_per_atom": 16, "magnetic_order": "antiferromagnetic", "kind_of_order_is_decided_in_this_method": false}, "notes_on_the_results": {"notes": ["Another cut of this face gives 1.61 J/m².", "The remaining notes are on the crystal's structure and ground state.", "Another structure of this formula, one built by analogy with a form of GdCoSi, in space group P4/nmm, lies 7 meV per atom below the crystal.", "The magnetic order is undecided, since the lowest states are too close to rank with confidence."]}, "run_times": {"this_property": ["The learned potential PET-OMat, first guess at the structure, which DFT may not use (24 atoms): 8 s on 4 vCPUs (Intel Xeon).", "The learned potential PET-OMat, screening and relaxations of candidate slabs, 4 runs: from 14 s (at most 107 atoms) to 4.4 min (at most 96 atoms, 12 faces) on 16 vCPUs (AMD EPYC), summing to 8.6 min.", "r²SCAN relaxation in a fixed cell, 4 runs (48 atoms, spin-polarised, cell with vacuum): from 2.0 min to 4.4 min (both of those: 27 k-points, 6 steps) on 16 vCPUs (AMD EPYC), summing to 13 min.", "r²SCAN single point, 7 runs (spin-polarised): from 2.3 min (24 atoms, 468 k-points) to 5.1 min (48 atoms, 52 k-points, cell with vacuum) on 16 vCPUs (AMD EPYC), summing to 22 min.", "Together these used 12 vCPU-hours.", "These runs were for 4 cuts of its faces together."]}}